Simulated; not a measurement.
{"formula": "MgIr2Si2", "space_group": "I4/mmm", "property": "Mössbauer parameters", "of": {"nucleus": "193Ir"}, "method": {"name": "r²SCAN", "program": "dft", "known_error": "These runs use's own PAW data, which differ from the ground state's."}, "notes": ["Spin–orbit coupling is left out, which can move the gradients at and beside Ir. In our tests it moved some heavy elements' by next to nothing, and Bi's in Bi₂Se₃ by over half."], "caution": "The crystal's structure or ground state is in some doubt; see the notes after the results.", "values": {"sites": {"Ir": {"isomer_shift_mm_per_s": 1.04, "quadrupole_splitting_mm_per_s": -5.18, "Vzz_1e21_V_per_m2": -33.6, "asymmetry": 0, "Vzz_axis": "along c"}}}, "structure": {"cell": {"a": 3.679, "c": 11.501}, "sites": [["Mg", "2a", 0, 0, 0], ["Ir", "4e", 0, 0, 0.3804], ["Si", "4d", 0, 0.5, 0.25]], "relaxed_in": "r²SCAN", "starting_structure": "a calculated one from the Alexandria database"}, "ground_state": {"method": "r²SCAN", "program": "dft", "energy_above_hull_meV_per_atom": 87, "magnetic_order": "none"}, "notes_on_the_results": {"notes": ["The parameters are for atoms at rest. Velocities are for the γ ray of 73 keV. The splitting has the sign of eQVzz, for the ground level's tabulated quadrupole moment Q of +751 mb (Stone, IAEA, INDC(NDS)-0833, 2021).", "By Löwdin's projections in the DFT code, Ir's d orbitals hold 8.27 electrons, and dxy + dx²−y² − (dxz + dyz)/2 − dz² is +0.16, with z along the axis of Vzz. These counts move charge from anions to cations, so they compare only between sites with like neighbours, and to about 0.03 electron. A positive imbalance makes Vzz more positive, but uneven p orbitals, which aren't counted, often outweigh it.", "The isomer shift is against Ir metal, from the density at the nucleus by a straight line that is fitted to the measured shifts of 7 sites. So few sites make the known error itself unsure, and five of them are complex ions, which we calculated in salts of our own choice.", "The remaining notes are on the crystal's structure and ground state.", "Another structure of this formula, one from Alexandria in space group P4/nmm, lies 59 meV per atom below the crystal."]}, "run_times": {"this_property": ["r²SCAN single point with electric field gradients (5 atoms, 6,561 k-points): 60 s on 4 vCPUs (Intel Xeon).", "r²SCAN single point with electric field gradients on a coarser k-mesh as a check (5 atoms, 2,304 k-points): 28 s on 4 vCPUs (Intel Xeon).", "r²SCAN single point (5 atoms, 1,125 k-points): 10 s on 4 vCPUs (Intel Xeon).", "Together these used 6.5 vCPU-minutes."]}}